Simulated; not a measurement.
{"formula": "Y2PoS2", "space_group": "P-3m1", "property": "refractive index and optical absorption", "method": {"name": "r²SCAN+rVV10 by independent particles, moved to HSE06's gap, without excitons, local fields, phonons or spin–orbit coupling", "program": "dft", "known_error": "In our tests on 54 crystals with direct gaps over 1.2 eV, it missed the refractive index measured below the gap by 3% on average, while Abbe numbers were about a quarter too high, and absorption near the edge was often only half the measured."}, "notes": ["If p, d or f levels of Po form a band edge, spin–orbit coupling mixes them, which can shrink the spread between polarisations.", "The onsets share the error of HSE06's gap. We have no test against measurement on compounds of Po or At, and in our tests on 56 of Tl, Pb or Bi, HSE06 without spin–orbit coupling missed the measured gap by 0.5 eV on average, and was usually too wide.", "The remaining notes are on the crystal's structure and ground state.", "Nearly all the compounds of Po from which the hull is built are copies of like elements' compounds, so a missing competing phase is likelier than usual.", "Without spin–orbit coupling, the gap in r²SCAN+rVV10 of a compound of Pb, Bi or Po can be far wider than the real one, as it is in PbTe and Bi₂Te₃.", "With spin–orbit coupling a gap in r²SCAN+rVV10 is usually too narrow, so it needn't be nearer the real one than the gap without."], "caution": "Some of these results are doubtful; see the notes after them.", "structure": {"cell": {"a": 4.496, "c": 7.737}, "sites": [["Y", "2d", "1/3", "2/3", 0.2745], ["Po", "1a", 0, 0, 0], ["S", "2d", "1/3", "2/3", 0.634]], "relaxed_in": "r²SCAN+rVV10", "starting_structure": "a guess, made by putting other elements into another crystal's structure, with its cell estimated from like compounds, by learned potentials and a fit to DFT's volumes"}, "values": {"refractive_index_at_long_wavelengths": 2.72, "electronic_permittivity": 7.42, "refractive_index_at_589_nm": 2.99, "refractive_index_at_589_nm_by_polarisation": {"across c": 3.0, "along c": 2.96}, "birefringence_at_long_wavelengths": 0.008, "birefringence_at_589_nm": 0.04, "abbe_number": null, "onset_of_direct_absorption_at_1_per_μm_eV": 2.82, "onset_above_band_gap_eV": 0.67, "onset_of_direct_absorption_at_10_per_μm_eV": 2.98, "direct_absorption_at_589_nm_per_μm": 0, "efficiency_of_an_ideal_solar_cell_0.5_μm_thick_by_direct_absorption_percent": 5.1}, "ground_state": {"method": "r²SCAN+rVV10", "program": "dft", "energy_above_hull_meV_per_atom": 15, "magnetic_order": "none"}, "notes_on_the_results": {"notes": ["Every transition is moved up by 0.47 eV, which makes the least direct gap 2.77 eV, as in HSE06. The band gap in HSE06 is 2.15 eV, and without phonons nothing is absorbed between the two.", "The transition across r²SCAN+rVV10's least direct gap, at Γ, is allowed: its Kane energy 2|p|²/m is 1.66 eV, as a mean over polarisations (2.5 across c and 0.00 along c). That is summed over the 2 transitions within about 0.03 eV of the lowest. Another strong transition lies only 0.07 eV higher, and isn't counted.", "Some polarisation reaches 1 per μm at 2.81 eV, and at 2.90 eV all of them do, a spread of 0.09 eV. By axis, it is first reached at 2.81 eV across c and 2.90 eV along c.", "Up to 10 eV, the mean ε₂, smoothed by 0.1 eV, has peaks of 11 at 3.8 eV and 13 at 4.9 eV.", "The mean index rises by 0.2830 from 656 to 486 nm, for an Abbe number of 7.0, which doesn't count, since with phonons the crystal would absorb some of that light across its indirect gap.", "Sunlight (AM1.5G) offers 11.6 mA/cm² above the band gap of 2.15 eV, of which a film 500 nm thick on a mirror, with no reflection at its front, absorbs 3.0 by direct transitions. With only the radiative loss of a perfect absorber with that gap, a film's efficiency would be 5.1%. With so indirect a gap a real film also absorbs with a phonon's help, as silicon does, and could be far more efficient.", "Spin–orbit coupling, which is left out, narrows the least direct gap by 0.72 eV, and may move the onsets by as much. The absorption at 589 nm could then be much stronger. A solar cell's efficiency could be far from this one."]}, "run_times": {"this_property": ["HSE06 single point with band energies (5 atoms, 75 k-points, bands at 3 k-points): 12 s on 16 vCPUs (Intel Xeon).", "r²SCAN+rVV10 single point with independent-particle optics, 2 runs (5 atoms, 196 k-points): 15 s (1 k-point for the optics, 20 empty bands) and 6.2 min (35 empty bands, k·p interpolation between the k-points) on 4 vCPUs (Intel Xeon).", "Together these used 29 vCPU-minutes."]}}